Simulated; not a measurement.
{"formula": "Fe2TiSi", "space_group": "Fm-3m", "property": "point defect", "of": {"defect": "B on Si's site"}, "method": {"name": "HSE06 supercell at one k-point, with the atoms held where r²SCAN left them after a search in PBEsol, and corrected for its size", "program": "VASP 6.6.1, with our DFT code for the band gap and the permittivities, and pydefect 0.10.1 for the correction", "known_error": "Only two deep acceptors' levels were checked, which were 0.06 and 0.13 eV deeper than measured."}, "notes": ["Charges from +1 to −1 were calculated, in a supercell of 64 atoms whose images lie 9.8 Å apart. There, at one mean-value k-point, away from Γ, VASP relaxed seven defect structures with PBEsol, and then, with r²SCAN, the best at each charge that the defect held. A relaxation stops, often at its first step in the second functional, once it is predicted to gain under 4 meV more in the first or 8 meV in the second, and that gain is counted. One that runs out of steps may have up to 50 meV left. The size correction (after Kumagai and Oba) uses a static permittivity of 49.", "Only the nearest neighbours are listed, so longer bonds may be left out.", "HSE06 may make the gap of a non-magnetic compound of Fe far too wide, as it does pyrite's by over 1 eV, so levels may lie nearer one edge or both than is given.", "The remaining notes are on the crystal's structure and ground state.", "In an intermetallic compound, boride, carbide or silicide of a transition metal, the gap in r²SCAN can be too wide as well as too narrow."], "caution": "Some of these results are doubtful; see the notes after them.", "values": {"host_band_gap_eV": 1.93}, "structure": {"cell": {"a": 5.644}, "sites": [["Fe", "8c", 0.25, 0.25, 0.25], ["Ti", "4a", 0, 0, 0], ["Si", "4b", 0.5, 0.5, 0.5]], "relaxed_in": "r²SCAN", "starting_structure": "a calculated one from the Materials Cloud three-dimensional crystals database, as copied in the data set Massive Atomic Diversity"}, "ground_state": {"method": "r²SCAN", "program": "our DFT code", "energy_above_hull_meV_per_atom": 0, "magnetic_order": "none"}, "notes_on_the_results": {"notes": ["VASP then ran HSE06 on two of the defect's structures and on the perfect cell, with the atoms held. Those are the states that were stable in r²SCAN or might become so, and the hybrid hasn't tested any other charge. The valence-band top is the perfect cell's highest level, moved by r²SCAN's step from its k-point to the true top, and the gap of 1.9 eV is HSE06's by our DFT code.", "A carrier that is widely spread in r²SCAN isn't shown to be localised in the hybrid. In so small a cell its exchange with itself and the size correction then make its level too deep, so that isn't settled. In our tests such acceptors came out 0.15 to 0.35 eV deeper than measured.", "As the Fermi level rises through the gap, the defect's charge seems to go from 0 to −1. (0/−1) isn't settled, and came out 1.21 eV above the valence-band top and 0.72 eV below the conduction-band bottom. No positive state was found to be stable in the gap.", "Counting from the valence-band top, the study from r²SCAN's energies, in the same gap, has (0/−1) shallow, under 0.01 eV from the valence-band top by a hydrogen-like model.", "At a charge of −1, it has 8 Fe at 2.39 to 2.44 Å and 6 Ti at 2.77 to 2.80 Å, where Si had 8 Fe at 2.44 Å and 6 Ti at 2.82 Å. At a charge of 0, with one unpaired electron, it has 8 Fe at 2.39 to 2.44 Å and 6 Ti at 2.77 to 2.80 Å, where Si had 8 Fe at 2.44 Å and 6 Ti at 2.82 Å.", "At a charge of 0, HSE06 leaves a force of 1.2 eV/Å, net of any in the perfect cell, on an atom, so that state might gain up to some tenths of an eV by relaxing.", "At a charge of 0 the host's own atoms have taken moments in the hybrid, which the runs without spin lack. That can make it far too stable, so these levels and energies can't be trusted."]}, "run_times": {"this_property": ["Our DFT code, r²SCAN single point (4 atoms, 6×6×6 k-mesh): 4 s on 4 vCPUs (AMD EPYC).", "Our DFT code, HSE06 single point with band energies (4 atoms, 7×7×7 k-mesh, bands at 1 k-point): 14 s on 16 vCPUs (AMD EPYC).", "Our DFT code, r²SCAN single point with band energies (4 atoms, 432 k-points, bands at 4 k-points): 4 s on 4 vCPUs (AMD EPYC).", "Our DFT code, r²SCAN DFPT Γ-point phonons, permittivity and Born charges with their ground state (4 atoms, 8×8×8 k-mesh, further k-points of its own for the field's response): 17 s on 4 vCPUs (AMD EPYC).", "pydefect, finite-size charge corrections, 7 runs: 2 s each on 4 vCPUs (AMD EPYC), summing to 14 s.", "Its runs, timed or not, include those on the perfect crystal, and the semilocal search for the defect's structures."]}}